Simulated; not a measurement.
{"formula": "Ba3Ag4Au2", "space_group": "C2/m", "property": "surface energy and work function", "of": {"face": "(0 0 1)", "termination": "Ag, with Ba at 0.44 Å beneath it as cut"}, "method": {"name": "r²SCAN on a slab", "program": "dft", "known_error": "In our r²SCAN tests, work functions were 0.2 eV too low on average and up to 0.7 (37 faces of 16 crystals), and five elements' mean surface energies within 21% of measurement; compounds' are untested."}, "notes": ["The surface stress is rough: in our test on one face of a metal, it went from 0.8 to 1.9 N/m with the mesh and the thickness.", "The cut breaks 13.8 Ba–Ag (3.54 Å), 6.9 Ba–Au (3.51 Å) and 3.4 Ag–Ag (2.77 Å) bonds per nm², for the two new faces together.", "The slab is bare and stoichiometric. A learned potential (PET-OMat) chose its cut and starting positions, from which r²SCAN relaxed it. A reconstruction may have been missed, and no other thickness was tried.", "The values leave out spin–orbit coupling."], "values": {"surface_energy_J_per_m2": 0.54, "work_function_eV": 2.75, "tensile_surface_stress_averaged_over_directions_N_per_m": 0.4, "outer_atoms_move_out_from_slab_middle_A": {"Ag": -0.19}}, "structure": {"cell": {"a": 12.045, "b": 4.83, "c": 9.442, "beta": 106.98}, "sites": [["Ba", "2a", 0, 0, 0], ["Ba", "4i", 0.3303, 0, 0.3374], ["Ag", "4i", 0.051, 0, 0.3863], ["Ag", "4i", 0.2767, 0, 0.9439], ["Au", "4i", 0.3911, 0, 0.7242]], "relaxed_in": "r²SCAN", "starting_structure": "a calculated one from the Alexandria database", "slab": {"atoms": 18, "thickness_A": 18.1, "surface_cell": {"a": 4.83, "b": 6.49, "gamma": 111.9}}}, "ground_state": {"method": "r²SCAN", "program": "dft", "energy_above_hull_meV_per_atom": 0, "magnetic_order": "none"}, "run_times": {"this_property": ["The learned potential PET-OMat, first guess at the structure, which DFT may not use (9 atoms): 6 s on 4 vCPUs (AMD EPYC).", "The learned potential PET-OMat, screening and relaxations of candidate slabs, 3 runs (at most 112 atoms): from 47 s (1 face) to 4.9 min (17 faces) on 16 vCPUs (AMD EPYC), summing to 6.6 min.", "r²SCAN relaxation in a fixed cell, 3 runs (cell with vacuum, 4 steps): from 21 s (18 atoms, 64 k-points) to 1.9 min (45 atoms, 12 k-points) on 16 vCPUs (Intel Xeon), summing to 3.3 min.", "r²SCAN single point, 6 runs: from 32 s (9 atoms, 1,152 k-points) to 2.0 min (9 atoms, 810 k-points) on 16 vCPUs (Intel Xeon), summing to 8.0 min.", "Together these used 4.8 vCPU-hours.", "These runs were for 3 cuts of its faces together."]}}